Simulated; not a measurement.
{"formula": "ScCo6Ge4", "space_group": "P-6m2", "property": "magnetocrystalline anisotropy and orbital moments", "method": {"name": "r²SCAN with spin–orbit coupling, in the projected form, by second variation, summed by tetrahedra, without the spins' canting", "program": "dft", "known_error": "On 20 ferromagnetic metals in our tests, given their measured structures and orders, it had the measured easy direction for 16 and the anisotropy constant within a factor of two for 10, but another order can reverse its sign. r²SCAN has no unique form for spins that can tilt. On 60 random magnets with small cells, in the DFT code but with smearing, older PAW data and coarser k-meshes, the spin–orbit part in its multicollinear form, which we trust less, differed from the projected form's by a median of 21%, and had the other sign for 6."}, "notes": ["The anisotropy is for 0 K, and includes the dipolar energy. We haven't tested the orbital moments against measurements.", "The remaining notes are on the crystal's structure and ground state.", "r²SCAN puts the magnetic metals Cr, Fe and Co too low in energy beside many of their compounds, so one that has been made can seem unstable, most of all where that element is among its competing phases.", "r²SCAN can give a metal moments that are too large, or that the real one lacks, and can choose the wrong order."], "caution": "The crystal's structure or ground state is in some doubt; see the notes after the results.", "structure": {"cell": {"a": 6.706, "c": 3.645}, "sites": [["Sc", "1a", 0, 0, 0], ["Co", "3j", 0.5375, 0.4625, 0], ["Co", "3k", 0.206, 0.794, 0.5], ["Ge", "1c", "1/3", "2/3", 0], ["Ge", "3k", 0.8106, 0.1894, 0.5]], "relaxed_in": "r²SCAN", "starting_structure": "a calculated one, made by putting other elements into a structure from the Materials Project or the Crystallography Open Database and relaxing it with the learned potential PET-OMat"}, "values": {"anisotropy_constant_MJ_per_m3": 0.18, "anisotropy_energy_meV_per_magnetic_atom": 0.026, "easy_axis": "[120]", "hard_axis": "c", "direction_is_clear_of_the_k_point_error": true, "orbital_moments_μB": {"spins along [120]": {"Co1": 0.041, "Co2": 0.039}, "spins along a": {"Co1": 0.041, "Co2": 0.041}}}, "ground_state": {"method": "r²SCAN", "program": "dft", "energy_above_hull_meV_per_atom": 49, "magnetic_order": "antiferromagnetic", "kind_of_order_is_decided_in_this_method": false}, "notes_on_the_results": {"notes": ["In the calculated order, spins are parallel out to 2.60 Å, and opposed in 1/3 of the Co1–Co2 pairs at 2.76 Å and in none of the Co1–Co1 pairs at 3.65 Å. An element's sites are numbered as they come in the structure. The real crystal's pattern can be another.", "Spin–orbit coupling is added to the collinear state by second variation. In r²SCAN the spin moments within atomic spheres are Co1 ±0.94 and ±0.51; Co2 ±0.98 and ±0.95; Ge1 ±0.03; Ge2 ±0.06 and ±0.02 μB.", "The easiest direction is [120]. Spins along a cost 0.0261 meV per magnetic atom more, and along c, the hardest, 0.0407. The barrier between the first two is K = 0.177 MJ/m³, to within about 0.015 from the k-points and how they are summed. The order has less symmetry than the crystal, and this is for the domain whose spins are reversed by the shortest step along [110] and kept by that along a.", "In meV per magnetic atom, the energy along a less that along [120] is made of +0.0314 from spin–orbit coupling in second variation with smearing, +0.0028 from removing the smearing and −0.0080 from the dipolar fields between the atoms (without a sample's shape). Half the change in each element's spin–orbit energy is Sc −0.0005, Co +0.0240, Ge +0.0071. That splits what two elements cause together equally between them, and would add up to the first part if second order were exact.", "Orbital moments are means over a site's atoms, projected on orthogonalised (Löwdin) atomic orbitals, in second variation, and positive where parallel to the atom's spin.", "The dipolar part is summed over the spin density of the run without spin–orbit coupling. It leaves out each atom's field on itself, taking an atom to be all the points that lie nearest to it.", "In its projected form, r²SCAN sees the spin density only along the direction that is being tested, so a tilt of the spins away from that direction has no exchange field. Symmetry lets the spins cant when they lie along some of these directions. The projected form leaves out the energy of that canting, which can exceed the whole anisotropy, and reverse its sign.", "The finest k-mesh has 1,296 points. The directions' energies are summed on it by tetrahedra, which have no smearing but converge more slowly with the k-mesh. The density, the spin and orbital moments and the elements' shares have a Gaussian smearing of 0.1 eV. The PAW data and the cutoff, of 561 eV, are the defaults of the DFT code.", "The remaining notes are on the crystal's structure and ground state.", "In its magnetic order, a distortion shifts atoms by up to 0.03 Å, which is averaged out in the structure that is given."]}, "run_times": {"this_property": ["r²SCAN single point (22 atoms, 162 k-points, spin-polarised): 62 s on 8 vCPUs (Intel Xeon).", "NumPy and SciPy, dipolar sum over the spin density: 10 s on 8 vCPUs (Intel Xeon).", "r²SCAN single point with force-theorem magnetic anisotropy, continued from the converged state (22 atoms, 162 k-points, 1,296-point k-mesh for the non-self-consistent bands, spin-polarised): 13 min on 8 vCPUs (Intel Xeon).", "Together these used 1.9 vCPU-hours."]}}